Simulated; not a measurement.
{"formula": "NaFeO2", "space_group": "Pna2_1", "property": "orbital make-up of the electronic states", "method": {"name": "r²SCAN+U (U = 2.5 eV on Fe), with Löwdin's projections of the states", "program": "our DFT code", "known_error": "In our tests on eleven compounds of Cr to Ni, VASP's U, which acts on other orbitals than our DFT code's, gave the d states 1 to 9 points more of the valence edge, in one made the lowest empty state another band's, and moved the d states' centre up by up to 0.4 eV and the anion's p down by up to 0.6 in the five where those were compared, while another choice of orbitals often changes a share by 10 to 60% of itself."}, "notes": ["Our DFT code projects the states on free atoms' orbitals, made orthogonal by Löwdin's method, and our own script averages over energy, so counts and shares are approximate.", "A shell's centre is the mean energy of the middle 80% of its filled states, over all its element's atoms, and its marks are the means around their 10% and 90% points. Its count includes its share of the bonds, so a formally empty shell has one too.", "What a shell has below the lowest energy that is counted, as in the 2s bands of N, O and F, is left out, so its count can be short.", "Energies are from the valence-band top, and states are counted down to −12 eV. A shell may have gaps between its marks, so its centre is a mean and needn't be a level. Weight in a distant band can pull a mark far out, and the centre too.", "The U lowers the filled states of the shell that it acts on and raises the empty ones, so these figures depend on its size.", "The shares of the highest filled and the lowest empty state are means over any states that are degenerate with them. Those within 0.3 eV can differ, since a flatter band nearby can outweigh that state.", "The rest of the states lies in shells that aren't named, such as most elements' outer s, or in no orbital, as between the atoms. Most metals' empty p shells aren't projected on, so their neighbours' counts and shares take in part of that weight.", "The remaining notes are on the crystal's structure and ground state.", "In our tests on oxides, the gap in r²SCAN with a U missed measured ones by 0.5 eV on average, and was about as often too wide as too narrow.", "r²SCAN+U can choose the wrong magnetic order, or give one to a crystal that really has none."], "values": {"filled_shells": {"Fe 3d": {"electrons_per_atom": 5.7, "centre_eV": -4.59, "lower_mark_eV": -5.8, "upper_mark_eV": -0.8}, "O 2p": {"electrons_per_atom": 5.2, "centre_eV": -2.05, "lower_mark_eV": -4.8, "upper_mark_eV": -0.4}}, "shares_within_0.3_eV_of_the_valence_band_top_percent": {"O 2p": 79, "Fe 3d": 18, "the rest": 3}, "shares_within_0.3_eV_of_the_conduction_band_bottom_percent": {"Fe 3d": 85, "O 2p": 11, "the rest": 4}, "shares_of_the_highest_filled_state_percent": {"O 2p": 81, "Fe 3d": 17, "the rest": 2}, "shares_of_the_lowest_empty_state_percent": {"Fe 3d": 90, "O 2p": 7, "the rest": 3}}, "structure": {"cell": {"a": 5.693, "b": 7.106, "c": 5.373}, "sites": [["Na", "4a", 0.0765, 0.1223, 0], ["Fe", "4a", 0.0691, 0.6268, 0.0135], ["O", "4a", 0.0452, 0.5897, 0.3575], ["O", "4a", 0.1129, 0.1611, 0.4316]], "relaxed_in": "r²SCAN+U (U = 2.5 eV on Fe)", "starting_structure": "a measured one from the Crystallography Open Database"}, "ground_state": {"method": "r²SCAN+U", "program": "our DFT code", "energy_above_hull_meV_per_atom": 0, "magnetic_order": "antiferromagnetic"}, "run_times": {"this_property": ["Our DFT code, r²SCAN+U single point with density of states (16 atoms, 100 k-points, 880-point k-mesh for the density of states, spin-polarised): 2.5 min on 16 vCPUs (Intel Xeon)."]}}